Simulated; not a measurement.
{"formula": "Na4P4O8N4H4·2H2O", "space_group": "C2/c", "property": "effective masses", "method": {"name": "r²SCAN without spin–orbit coupling or phonons, as the bare bands' conductivity masses, averaged over each edge's carriers at 300 K", "program": "The DFT code and BoltzTraP2 26.3.1", "known_error": "We have no test on bands as narrow as its holes', whose masses depend strongly on the functional, and whose real carriers often hop as small polarons, while in our tests the electrons' masses of 12 semiconductors were 8% off HSE06's."}, "notes": ["A carrier's mass is the harmonic mean over directions.", "The distance to the next band is the least at one k-point, among the states within 0.1 eV of the edge.", "A density-of-states mass gives the effective density of states at 300 K, and can lie under the conductivity mass where a band isn't parabolic.", "Values are capped at 50 mₑ. A heavier mass is only rough, and the interpolation's noise can make it far too light.", "The remaining notes are on the crystal's structure and ground state.", "The gap in r²SCAN is typically 20 to 30% too narrow, by our tests."], "values": {"electron_mass_mₑ": 0.53, "electron_masses_by_direction_mₑ": {"at 19° from c": 0.54, "across that direction": 0.53}, "electron_density_of_states_mass_mₑ": 0.53, "effective_density_of_conduction_states_at_300_K_per_cm3": 9.6e+18, "conduction_bottom_at": "Γ", "distance_to_the_next_conduction_band_eV": 1.05, "hole_mass_mₑ": 40, "hole_masses_by_direction_mₑ": {"along b": 28, "normal to the bc plane": 32, "along c": "over 50"}, "hole_density_of_states_mass_mₑ": 15, "effective_density_of_valence_states_at_300_K_per_cm3": 1.5e+21, "valence_top_at": "Γ", "distance_to_the_next_valence_band_eV": 0.0}, "structure": {"cell": {"a": 22.196, "b": 5.136, "c": 15.615, "beta": 134.16}, "sites": [["Na", "8f", 0.0962, 0.1573, 0.1051], ["Na", "8f", 0.2455, 0.4267, 0.0949], ["P", "8f", 0.0544, 0.3363, 0.4224], ["P", "8f", 0.1191, 0.4618, 0.312], ["O", "8f", 0.0226, 0.086, 0.4287], ["O", "8f", 0.1163, 0.4933, 0.536], ["O", "8f", 0.1541, 0.2897, 0.8827], ["O", "8f", 0.1718, 0.3124, 0.301], ["O", "8f", 0.2069, 0.1438, 0.7136], ["N", "8f", 0.0256, 0.462, 0.6755], ["N", "8f", 0.0988, 0.2567, 0.3724], ["H", "8f", 0.0127, 0.2687, 0.6554], ["H", "8f", 0.1063, 0.0627, 0.3678], ["H", "8f", 0.1734, 0.2869, 0.6562], ["H", "8f", 0.2496, 0.1158, 0.7122]], "relaxed_in": "r²SCAN", "starting_structure": "a calculated one from the Materials Project"}, "ground_state": {"method": "r²SCAN", "program": "dft", "energy_above_hull_meV_per_atom": 37, "magnetic_order": "none"}, "notes_on_the_results": {"notes": ["Holes, whose edge lies at Γ: 28.3 mₑ along b, 31.5 normal to the bc plane and 140 along c, with a harmonic mean of 40.5. Their density-of-states mass, with all bands and valleys, is 15.2 mₑ. At the edge's own wavevector, the next band lies 0.05 eV lower. Among the states within 0.1 eV of the edge, that vertical distance falls to zero.", "The interpolation failed our checks on a uniform k-mesh of 81 points, so these masses are from one of 240, with any finer points near the band edges."]}, "run_times": {"this_property": ["r²SCAN single point with band energies, 10 runs (60 atoms, 24 k-points): from 17 s (bands at 25 k-points) to 2.2 min (bands at 320 k-points) on 16 vCPUs (AMD EPYC), summing to 12 min.", "BoltzTraP2, band interpolation and Boltzmann transport, 2 runs (60 atoms, 5 bands): 4 s (307 irreducible k-points) and 8 s (714 irreducible k-points) on 4 vCPUs (AMD EPYC).", "Together these used 3.2 vCPU-hours."]}}